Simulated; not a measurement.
{"property": "binding energies and charge levels of a defect pair", "host": "4H-SiC", "formula": "SiC", "space_group": "P6_3mc", "defect": "Be on a site of Si next to S on a site of C", "symbol": "Be_Si–S_C", "method": "The defects' values and the gaps are calculated by DFT, and not measured. The main ones are the hybrid HSE06's, with r²SCAN's beside them where those were obtained. The program is the DFT code, a plane-wave PAW code, at 420 eV, with one mean-value k-point in each supercell. In every functional the cell is held at r²SCAN's lattice, and the host's sites and the distances between them are r²SCAN's. At each charge r²SCAN relaxed many starts in the small cell (sites, bonds made or broken, spins and random moves), and the best of those in the main cell. HSE06 then relaxed the best few at the charges that might be stable, with further starts where a carrier might settle on one atom. In the main cell the lowest states' energies add r²SCAN's change from that k-point to a 2×2×2 mesh. Charged cells have Kumagai and Oba's correction (Phys. Rev. B 89, 195205), by our own code, with the static permittivity. Band edges are the perfect crystal's in the same functional, a hybrid's from a coarse mesh plus r²SCAN's change to a fine one, and they aren't shifted to the measured gap. As a check of the size, r²SCAN's lowest structures were relaxed again in the large cell. There is no spin–orbit coupling, dispersion term or vibrational energy. Each run's spin is collinear and fixed. Open shells with no net spin were tried only on dangling bonds in a covalent crystal, or where some moments had turned over by themselves. Holes on separate anions were mostly tried only with parallel spins, so their net spin is undecided.", "known_error": "Against 60 measured levels of pairs, most of them in Si and none a deep one in an oxide, this method's HSE06 missed by 0.09 eV on average and by at most 0.42, so close levels or spins may be in the wrong order, and 14 of the 60 came out metastable or at or beyond a band's edge. Against 18 measured binding energies HSE06 missed by 0.21 eV on average and by at most 0.74, nearly always binding too strongly. Other functionals' values weren't checked against measurements. Levels in wide-gap oxides and nitrides are probably less sure, since they move with the share of exact exchange. The large cell moved about 95% of r²SCAN's levels and bindings by 0.09 eV or less, though it tends to move a layered host's further. Searching 61 defects again, with three times the random moves, found a lower state in HSE06 for 5 of them, by 0.2 to 0.5 eV, and at 7 of 183 stable charges.", "definitions": "The two parts are nearest neighbours of their kinds of site, and an interstitial lies beside its partner or on an atom beside it. A binding energy is the separate parts' energy less the pair's, so it's positive where they attract. At a fixed charge the parts share it in the cheapest way that their counted states allow, which may leave a hole (h⁺) or an electron (e⁻) to the crystal. At a given Fermi level each has its own stable charge, and electrons come and go at that level. A neutral defect is the lowest of its neutral state and its charged ones with their carriers given to the crystal, at the band's edge or self-trapped. Each charge has the lowest sites, shape and spin that were found for it, so a level may join states on unlike sites. Levels are thermodynamic. Stable charges, structures and unlabelled values are HSE06's. A level at or just beyond an edge is of a localised state, and may lie inside the real gap, above all where HSE06's is too narrow. Another functional's values are for the same charges, from its own valence band, and may lie outside its own gap. They're left out where no such state was obtained in it, or its lowest isn't counted. A state isn't counted if a carrier has over 30% of its weight spread on the far half of the atoms, so shallow, hydrogen-like levels are missing, and such a donor or acceptor shows as charged across the gap. Nor is one in which the host breaks down at an extreme charge, by joining its anions with more holes than the parts bring or by further atoms leaving their sites, though most that have a milder charge's shape do count, as do most pairs with v_O at +2. Such states weren't searched in full. A state's energy is its cell's less the perfect cell's, with its electrons exchanged at the valence band's top and no reservoir for its atoms. Its nearest atoms are in Å from its middle. An atom's moment is the spin in its share of the cell, which can be a neighbour's dangling bond's. A small v is a vacancy.", "notes_with_values_in_HSE06_unless_they_name_another_method": ["Some of these results are doubtful; see the notes after them."], "band_gap_eV": {"HSE06": 3.14, "r2SCAN": 2.6}, "binding_energies": {"at_fixed_charge": [{"reaction": "Be_Si(-1) + S_C(+2) → Be_Si–S_C(+1)", "binding_eV": {"HSE06": 2.17, "r2SCAN": 2.24}}, {"reaction": "Be_Si(-2) + S_C(+2) → Be_Si–S_C(0)", "binding_eV": {"HSE06": 3.29, "r2SCAN": 3.23, "r2SCAN_in_the_large_cell": 3.17}}], "by_fermi_level_in_HSE06": [{"fermi_level": "the valence band's top", "reaction": "Be_Si(0) + S_C(+2) + e⁻ → Be_Si–S_C(+1)", "binding_eV": {"HSE06": 1.82}}, {"fermi_level": "mid-gap", "reaction": "Be_Si(-2) + S_C(+2) → Be_Si–S_C(0)", "binding_eV": {"HSE06": 3.29}}, {"fermi_level": "the conduction band's bottom", "reaction": "Be_Si(-2) + S_C(0) → Be_Si–S_C(0) + 2 e⁻", "binding_eV": {"HSE06": 2.35}}], "between_neutral_defects_in_HSE06": {"binding_eV": {"HSE06": 7.15}, "with_their_carriers_in_the_crystal": []}, "further_apart_in_r2SCAN": {"charge": 0, "about": "Some pairings beyond nearest neighbours, on the nearest pair's kinds of site, each relaxed once at its spin, with no search. A negative energy means that it's bound more strongly.", "pairings": [{"sites_apart_Å": 3.61, "energy_above_the_nearest_pair_eV": {"r2SCAN": 1.65}}]}}, "stable_charges_in_HSE06": [1, 0], "charge_transition_levels": [{"transition": "(+1/0)", "above_valence_band_eV": {"HSE06": 0.01, "r2SCAN": -0.17}, "below_conduction_band_in_HSE06_eV": 3.13}], "parts_alone": {"Be_Si": {"stable_charges_in_HSE06": [0, -1, -2], "charge_transition_levels": [{"transition": "(0/-1)", "above_valence_band_eV": {"HSE06": 0.35, "r2SCAN": 0.15, "r2SCAN_in_the_large_cell": 0.17}, "below_conduction_band_in_HSE06_eV": 2.79}, {"transition": "(-1/-2)", "above_valence_band_eV": {"HSE06": 1.13, "r2SCAN": 0.82, "r2SCAN_in_the_large_cell": 0.81}, "below_conduction_band_in_HSE06_eV": 2.01}]}, "S_C": {"stable_charges_in_HSE06": [2, 1, 0], "charge_transition_levels": [{"transition": "(+2/+1)", "above_valence_band_eV": {"HSE06": 2.57, "r2SCAN": 2.08, "r2SCAN_in_the_large_cell": 2.08}, "below_conduction_band_in_HSE06_eV": 0.57}, {"transition": "(+1/0)", "above_valence_band_eV": {"HSE06": 2.77, "r2SCAN": 2.35, "r2SCAN_in_the_large_cell": 2.34}, "below_conduction_band_in_HSE06_eV": 0.37}]}}, "states": [{"method": "HSE06, with r²SCAN's change to the finer mesh in its energy", "charge": 2, "stable_for_fermi_levels_eV": null, "net_spin_μB": 0, "structure": "One Be lies 0.33 Å from a 4-fold site of Si, with 3 C at 1.74 to 2.14 Å and 1 S at 2.07 Å. One S lies on a 4-fold site of C, with 1 Be at 2.07 Å and 3 Si at 2.17 to 2.19 Å. Those two atoms are 2.07 Å apart.", "energy_eV": {"HSE06": -106.21}, "of_which_Kumagai_Oba_correction_eV": 0.57}, {"method": "HSE06, with r²SCAN's change to the finer mesh in its energy", "charge": 1, "stable_for_fermi_levels_eV": [0.0, 0.01], "net_spin_μB": 1, "structure": "One Be lies 0.34 Å from a 4-fold site of Si, with 3 C at 1.76 to 2.10 Å and 1 S at 2.09 Å. One S lies on a 4-fold site of C, with 1 Be at 2.09 Å and 3 Si at 2.17 to 2.19 Å. Those two atoms are 2.09 Å apart. Its largest moments, in μB, are 0.49 on C.", "energy_eV": {"HSE06": -106.735}, "of_which_Kumagai_Oba_correction_eV": 0.158, "nearest_atoms": ["Be 0.87 -0.41 0.41", "S -0.87 0.41 -0.41", "C 0.60 -0.42 2.15", "C 2.16 0.47 -0.41", "C 0.59 -2.31 -0.45", "Si -2.69 -0.52 0.31", "Si -0.95 0.48 -2.58", "Si -0.94 2.48 0.30"], "next_state_found": {"method": "HSE06, with r²SCAN's change to the finer mesh in its energy", "higher_by_eV": {"HSE06": 0.03}, "net_spin_μB": 1, "structure": "One Be lies 0.34 Å from a 4-fold site of Si, with 3 C at 1.76 to 2.07 Å and 1 S at 2.10 Å. One S lies on a 4-fold site of C, with 1 Be at 2.10 Å and 3 Si at 2.17 Å. Those two atoms are 2.10 Å apart. Its largest moments, in μB, are 0.45 on C."}}, {"method": "HSE06, with r²SCAN's change to the finer mesh in its energy", "charge": 0, "stable_for_fermi_levels_eV": [0.01, 3.14], "net_spin_μB": 0, "structure": "One S lies on a 4-fold site of C, with 1 Be at 2.11 Å and 3 Si at 2.16 to 2.17 Å. One Be lies 0.33 Å from a 4-fold site of Si, with 3 C at 1.82 to 1.83 Å and 1 S at 2.11 Å. Those two atoms are 2.11 Å apart.", "energy_eV": {"HSE06": -106.722}, "of_which_Kumagai_Oba_correction_eV": 0, "nearest_atoms": ["S 0.00 0.99 -0.37", "Be 0.00 -0.99 0.37", "C 1.56 -1.59 -0.38", "C -1.56 -1.59 -0.38", "C 0.00 -0.70 2.18", "Si -1.73 2.09 0.33", "Si 1.73 2.09 0.33", "Si 0.00 1.09 -2.54"], "next_state_found": {"method": "HSE06, with r²SCAN's change to the finer mesh in its energy", "higher_by_eV": {"HSE06": 0.02}, "net_spin_μB": 0, "structure": "One Be lies 0.34 Å from a 4-fold site of Si, with 3 C at 1.82 to 1.83 Å and 1 S at 2.11 Å. One S lies on a 4-fold site of C, with 1 Be at 2.11 Å and 3 Si at 2.16 to 2.18 Å. Those two atoms are 2.11 Å apart."}}, {"method": "HSE06, with r²SCAN's change to the finer mesh in its energy", "charge": -2, "stable_for_fermi_levels_eV": null, "net_spin_μB": 0, "structure": "One Be lies on a 4-fold site of Si, with 3 C at 1.83 to 1.84 Å and 1 S at 2.12 Å. One S lies on a 4-fold site of C, with 1 Be at 2.12 Å and 3 Si at 2.13 to 2.44 Å. Those two atoms are 2.12 Å apart. Of the host's other atoms, these have drawn together: Si–Si from 3.08 to 2.56 Å, Si–Si from 3.08 to 2.56 Å and Si–Si from 3.08 to 2.54 Å.", "energy_eV": {"HSE06": -99.814}, "of_which_Kumagai_Oba_correction_eV": 0.57}], "search": {"charges_tried": [-2, -1, 0, 1, 2, 3, 4], "r2SCAN_relaxations_in_the_small_cell": 296, "r2SCAN_relaxations_in_the_main_cell": 32, "HSE06_relaxations": 13}, "host_crystal": {"lattice": "relaxed in r²SCAN", "primitive_cell_Å": ["3.0775 0.0000 0.0000", "-1.5388 2.6652 0.0000", "0.0000 0.0000 10.0765"], "atoms_Å": ["Si 0.0000 0.0000 10.0762", "Si 0.0000 0.0000 5.0380", "Si 0.0000 1.7768 2.5194", "Si 1.5388 0.8884 7.5577", "C 0.0000 0.0000 1.8885", "C 0.0000 0.0000 6.9268", "C 0.0000 1.7768 4.4143", "C 1.5388 0.8884 9.4526"], "static_permittivity_in_r2SCAN_xx_yy_zz": [9.7, 9.7, 10.4], "supercells": {"small": {"atoms": 96, "nearest_image_Å": 10.7}, "main": {"atoms": 160, "nearest_image_Å": 12.3, "matrix": [[0, 4, 0], [2, -1, -1], [-5, -2, 0]], "k_point": [0.188, 0.145, 0.25]}, "large": {"atoms": 320, "nearest_image_Å": 15.9}}}, "notes_on_the_results": {"notes_with_values_in_HSE06_unless_they_name_another_method": ["Be_Si(0) has another spin within 0.1 eV, so its spin is undecided."]}, "run_times": ["search of many r²SCAN relaxations, four at a time, in the small cell, 11 runs (96 atoms): 326 to 1,208 s each on 16 vCPUs (AMD EPYC, Intel Xeon).", "r²SCAN relaxation, in the main cell, 34 runs: 28 to 200 s each on 8 vCPUs (AMD EPYC, Intel Xeon).", "HSE06 band edges, in the primitive cell (8 atoms): 8 s on 32 vCPUs (AMD EPYC).", "r²SCAN band edges, in the primitive cell, 2 runs (8 atoms): 6 to 10 s each on 32 vCPUs (AMD EPYC).", "HSE06 relaxation, in the main cell, 14 runs: 5 to 11 s each on one H100.", "r²SCAN single point, in the main cell on 2×2×2 k-points, 25 runs: 30 to 74 s each on 16 vCPUs (AMD EPYC).", "r²SCAN single point, in the main cell, 11 runs: 17 to 57 s each on 8 vCPUs (AMD EPYC, Intel Xeon).", "r²SCAN relaxation, in the large cell: 31 s on 32 vCPUs (AMD EPYC).", "r²SCAN relaxation, in the large cell, 3 runs: 5 to 9 s each on one H100."]}